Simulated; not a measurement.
{"formula": "CaY2Ir9", "space_group": "R-3m", "property": "Bader charges", "method": {"name": "r²SCAN, with Bader's analysis of the density", "program": "our DFT code", "known_error": "In our tests on over 100 crystals, our DFT code's and VASP's mean charges of an element differed by 0.01 e in the median, and by about 0.3 e at most, in perchlorates, where our DFT code's match a calculation with all the electrons."}, "notes": ["Sites are numbered by element in the order of the structure's list, and are given only where an element's atoms differ by 0.05 e or more.", "A Bader charge is not an oxidation state: in a salt it's usually smaller, and in an alloy it also counts how the atoms share the space.", "Our own script averages the atoms' charges, and gives any maximum of the density on a bond between two like atoms of a non-metal or metalloid to those atoms.", "Electrons between the atoms, as in an electride, count as an atom's unless the density has a maximum there.", "The values leave out spin–orbit coupling."], "structure": {"cell": {"a": 5.291, "c": 26.091}, "sites": [["Ca", "3a", 0, 0, 0], ["Y", "6c", 0, 0, 0.1381], ["Ir", "3b", 0, 0, 0.5], ["Ir", "6c", 0, 0, 0.3324], ["Ir", "18h", 0.1656, 0.8344, 0.4151]], "relaxed_in": "r²SCAN", "starting_structure": "a calculated one from the Alexandria database"}, "values": {"mean_charges_e": {"Ca": 1.43, "Y": 1.79, "Ir": -0.56}, "charges_of_unlike_sites_e": {"Ir1": -0.82, "Ir2": -0.29, "Ir3": -0.6}, "mean_basin_volumes_Å3": {"Ca": 12.3, "Y": 14.1, "Ir": 18.9}}, "ground_state": {"method": "r²SCAN", "program": "our DFT code", "energy_above_hull_meV_per_atom": 34, "magnetic_order": "none"}, "run_times": {"this_property": ["Our DFT code, r²SCAN single point with Bader charges (12 atoms, 500 k-points): 51 s on 4 vCPUs (Intel Xeon)."]}}